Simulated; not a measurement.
{"formula": "SrUO3", "space_group": "Pnma", "property": "band gap", "method": {"name": "HSE06, without phonons or spin–orbit coupling", "program": "dft", "known_error": "We have no test on such magnets, and in our tests on four magnetic dioxides of actinides HSE06 missed the measured gap by 0.3 eV on average."}, "notes": ["Spin–orbit coupling, which is left out, splits a partly filled f shell, and may change this gap markedly.", "The remaining notes are on the crystal's structure and ground state.", "The ground state's moments on uranium are the spins alone, without the orbital moments that spin–orbit coupling brings. The real moments on uranium, and their order, may be quite different, or they may vanish.", "r²SCAN+U can choose the wrong magnetic order, or give one to a crystal that really has none."], "caution": "Some of these results are doubtful; see the notes after them.", "values": {"band_gap_eV": 2.41, "gap_type": "direct", "valence_top_at": "Γ", "conduction_bottom_at": "Γ", "least_direct_gap_eV": 2.41, "band_gap_with_spin_orbit_eV": null, "sizes_of_the_largest_moments_within_atomic_spheres_μB": {"U": 1.66}}, "structure": {"cell": {"a": 6.229, "b": 8.629, "c": 6.007}, "sites": [["Sr", "4c", 0.0478, 0.25, 0.4874], ["U", "4a", 0, 0, 0], ["O", "4c", 0.4472, 0.25, 0.6098], ["O", "8d", 0.1998, 0.5586, 0.7019]], "relaxed_in": "r²SCAN+U (U = 1 eV on uranium)", "starting_structure": "a calculated one from the Alexandria database"}, "ground_state": {"method": "r²SCAN+U", "program": "dft", "energy_above_hull_meV_per_atom": 23, "band_gap_eV": 1.1, "band_gap_with_spin_orbit_eV": 1.02, "magnetic_order": "ferromagnetic"}, "notes_on_the_results": {"notes": ["Both edges belong to the majority spin.", "HSE06's state is the lower of two that were found with the d or f orbitals filled differently, by 6 meV per atom.", "HSE06 with spin–orbit coupling isn't set up here for magnets. The change that the coupling makes in r²SCAN+U would leave a gap of 2.33 eV, but what it does to this partly filled shell there needn't hold in HSE06."]}, "run_times": {"this_property": ["HSE06 single point with band energies, 2 runs (20 atoms, 24 k-points, bands at 4 k-points, spin-polarised): 8.0 to 21 min each on 16 vCPUs (Intel Xeon).", "PBEsol+U single point, 2 runs (20 atoms, 8 k-points, spin-polarised): 28 s to 3.9 min each on 4 vCPUs (Intel Xeon).", "PBEsol+U search for the lowest filling of the orbitals (20 atoms, 8 k-points, spin-polarised, light settings): 5.8 min on 4 vCPUs (Intel Xeon).", "Together these used 8.5 vCPU-hours."]}}